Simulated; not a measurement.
{"formula": "V2WPd", "space_group": "Cmmm", "property": "altermagnetism and spin splitting", "method": {"name": "r²SCAN", "program": "dft", "known_error": "Its classing of a given order agreed with a second analysis for all 137 antiferromagnets in our tests, so it is as sure as the calculated order and structure."}, "notes": ["In the calculated order, spins are opposed in all of the V–V pairs at 2.66 Å and in none at 3.18 Å. The real crystal's pattern can be another.", "The values leave out spin–orbit coupling.", "The remaining notes are on the crystal's structure and ground state.", "r²SCAN can give a metal moments that are too large, or that the real one lacks, and can choose the wrong order."], "structure": {"cell": {"a": 3.179, "b": 4.278, "c": 8.525}, "sites": [["V", "4k", 0, 0, 0.2529], ["W", "2b", 0.5, 0, 0], ["Pd", "2c", 0.5, 0, 0.5]], "relaxed_in": "r²SCAN", "starting_structure": "a calculated one from the Alexandria database"}, "values": {"is_altermagnet": false, "largest_spin_moment_within_a_sphere_μB": 1.01}, "ground_state": {"method": "r²SCAN", "program": "dft", "energy_above_hull_meV_per_atom": 66, "magnetic_order": "antiferromagnetic"}, "notes_on_the_results": {"notes": ["It isn't an altermagnet, since a translation takes one spin's atoms to the other's, which makes the two spins' bands the same at every k-point. None of the orders that were searched is one."]}}